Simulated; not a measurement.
{"series": "on α-cristobalite SiO₂(101) with 4.9 single silanols per nm²: first VO(OiPr)₃ binds at O–H and loses OiPr as iPrOH; and in this step H₂O replaces the grafted group's OiPr with OH, releasing iPrOH, with or without a helper, whose own adsorption counts in energies from the gas", "what_changes": "the helping molecule", "about": "These values are gathered from the members' own records, and the series may have further members that aren't given here. A pair of members is compared in the methods that have both. The methods disagree on it if two put it in opposite orders, each by more than any stated margin, and it's otherwise too close to tell if one is within that margin. Signs are counted likewise. A percentage is null where the mean size is within the margin. Agreement between methods doesn't show that they're right.", "quantities": [{"quantity": "the barrier from the lowest earlier minimum on the surface to the saddle, in eV", "methods_and_checks": ["Plane-wave PAW DFT on slabs in the DFT code, with no zero-point terms. A learned potential proposed the structures, r²SCAN+rVV10 converged them, and any other method is a single point on those. This sort of step missed our check against measurements. Against 4 measured apparent activation energies, of silanes with silica's OH and of water with Al–CH₃, with zero-point terms added, r²SCAN+rVV10 was off by 0.27 eV on average (31% of their mean size), and too low in 2. On the same structures the error was 0.26 eV (30%) in HSE06-D3(BJ), 0.28 eV (33%) in rev-vdW-DF2, 0.48 eV (56%) in RPBE. Of 5 differences over 0.3 eV between those cases, r²SCAN+rVV10 had the right sign in 3, and was off by 0.45 eV (55%) on average. One reference was measured in supercritical CO₂, and one is our slope through two measured rates. No barrier of a metal precursor, or on a nitride, was checked. As a rough test of energies, one molecule's ligand exchanges in r²SCAN+rVV10 released this share of a whole cycle's measured heat, which includes the film's condensation: 72% for Al₂O₃. RPBE has no dispersion term, so can put a state that dispersion binds, as it does a large adsorbed molecule, far too high. The methods' agreement is therefore also counted without it. A value “on a cluster” is a hybrid's on the slab, corrected to the named method on a cluster that is cut from it, and so isn't independent of that hybrid's."], "members": [{"member": "none", "r²SCAN+rVV10": 0.64, "HSE06-D3(BJ)": 0.83, "rev-vdW-DF2": 0.7, "RPBE": 1.13, "ωB97M-V": 0.79}, {"member": "one H₂O from the gas, which passes the proton on", "note": "Its own record lists a doubt.", "r²SCAN+rVV10": 0.77, "HSE06-D3(BJ)": 0.97, "rev-vdW-DF2": 0.83, "RPBE": 1.37, "ωB97M-V": 0.95}], "agreement": {"margin": 0.03, "all methods but RPBE": {"on_each_member's_sign": {"agree": 2, "disagree": 0}, "on_each_pair's_order": {"agree": 1, "disagree": 0}}, "all methods": {"on_each_member's_sign": {"agree": 2, "disagree": 0}, "on_each_pair's_order": {"agree": 1, "disagree": 0}}, "HSE06-D3(BJ) against r²SCAN+rVV10": {"on_each_member's_sign": {"agree": 2, "disagree": 0}, "on_each_pair's_order": {"agree": 1, "disagree": 0}, "mean_difference": 0.195, "mean_absolute_difference_as_percent_of_the_mean_size": 27.7, "mean_absolute_difference_in_changes_between_members_as_percent_of_their_mean_size": 7.7}, "rev-vdW-DF2 against r²SCAN+rVV10": {"on_each_member's_sign": {"agree": 2, "disagree": 0}, "on_each_pair's_order": {"agree": 1, "disagree": 0}, "mean_difference": 0.06, "mean_absolute_difference_as_percent_of_the_mean_size": 8.5, "mean_absolute_difference_in_changes_between_members_as_percent_of_their_mean_size": 0.0}, "ωB97M-V against r²SCAN+rVV10": {"on_each_member's_sign": {"agree": 2, "disagree": 0}, "on_each_pair's_order": {"agree": 1, "disagree": 0}, "mean_difference": 0.165, "mean_absolute_difference_as_percent_of_the_mean_size": 23.4, "mean_absolute_difference_in_changes_between_members_as_percent_of_their_mean_size": 23.1}, "RPBE against r²SCAN+rVV10": {"on_each_member's_sign": {"agree": 2, "disagree": 0}, "on_each_pair's_order": {"agree": 1, "disagree": 0}, "mean_difference": 0.545, "mean_absolute_difference_as_percent_of_the_mean_size": 77.3, "mean_absolute_difference_in_changes_between_members_as_percent_of_their_mean_size": 84.6}}}, {"quantity": "the largest rise on the whole way from the reactants to the products, any desorption included, in eV", "methods_and_checks": ["Plane-wave PAW DFT on slabs in the DFT code, with no zero-point terms. A learned potential proposed the structures, r²SCAN+rVV10 converged them, and any other method is a single point on those. This sort of step missed our check against measurements. Against 4 measured apparent activation energies, of silanes with silica's OH and of water with Al–CH₃, with zero-point terms added, r²SCAN+rVV10 was off by 0.27 eV on average (31% of their mean size), and too low in 2. On the same structures the error was 0.26 eV (30%) in HSE06-D3(BJ), 0.28 eV (33%) in rev-vdW-DF2, 0.48 eV (56%) in RPBE. Of 5 differences over 0.3 eV between those cases, r²SCAN+rVV10 had the right sign in 3, and was off by 0.45 eV (55%) on average. One reference was measured in supercritical CO₂, and one is our slope through two measured rates. No barrier of a metal precursor, or on a nitride, was checked. As a rough test of energies, one molecule's ligand exchanges in r²SCAN+rVV10 released this share of a whole cycle's measured heat, which includes the film's condensation: 72% for Al₂O₃. RPBE has no dispersion term, so can put a state that dispersion binds, as it does a large adsorbed molecule, far too high. The methods' agreement is therefore also counted without it. A value “on a cluster” is a hybrid's on the slab, corrected to the named method on a cluster that is cut from it, and so isn't independent of that hybrid's."], "members": [{"member": "none", "r²SCAN+rVV10": 1.06, "HSE06-D3(BJ)": 1.02, "rev-vdW-DF2": 0.99, "RPBE": 1.13, "ωB97M-V": 1.0}, {"member": "one H₂O from the gas, which passes the proton on", "note": "Its own record lists a doubt.", "r²SCAN+rVV10": 1.79, "HSE06-D3(BJ)": 1.73, "rev-vdW-DF2": 1.69, "RPBE": 1.37, "ωB97M-V": 1.67}], "agreement": {"margin": 0.03, "all methods but RPBE": {"on_each_member's_sign": {"agree": 2, "disagree": 0}, "on_each_pair's_order": {"agree": 1, "disagree": 0}}, "all methods": {"on_each_member's_sign": {"agree": 2, "disagree": 0}, "on_each_pair's_order": {"agree": 1, "disagree": 0}}, "HSE06-D3(BJ) against r²SCAN+rVV10": {"on_each_member's_sign": {"agree": 2, "disagree": 0}, "on_each_pair's_order": {"agree": 1, "disagree": 0}, "mean_difference": -0.05, "mean_absolute_difference_as_percent_of_the_mean_size": 3.5, "mean_absolute_difference_in_changes_between_members_as_percent_of_their_mean_size": 2.7}, "rev-vdW-DF2 against r²SCAN+rVV10": {"on_each_member's_sign": {"agree": 2, "disagree": 0}, "on_each_pair's_order": {"agree": 1, "disagree": 0}, "mean_difference": -0.085, "mean_absolute_difference_as_percent_of_the_mean_size": 6.0, "mean_absolute_difference_in_changes_between_members_as_percent_of_their_mean_size": 4.1}, "ωB97M-V against r²SCAN+rVV10": {"on_each_member's_sign": {"agree": 2, "disagree": 0}, "on_each_pair's_order": {"agree": 1, "disagree": 0}, "mean_difference": -0.09, "mean_absolute_difference_as_percent_of_the_mean_size": 6.3, "mean_absolute_difference_in_changes_between_members_as_percent_of_their_mean_size": 8.2}, "RPBE against r²SCAN+rVV10": {"on_each_member's_sign": {"agree": 2, "disagree": 0}, "on_each_pair's_order": {"agree": 1, "disagree": 0}, "mean_difference": -0.175, "mean_absolute_difference_as_percent_of_the_mean_size": 17.2, "mean_absolute_difference_in_changes_between_members_as_percent_of_their_mean_size": 67.1}}}, {"quantity": "the saddle's energy from the gas, in eV", "methods_and_checks": ["Plane-wave PAW DFT on slabs in the DFT code, with no zero-point terms. A learned potential proposed the structures, r²SCAN+rVV10 converged them, and any other method is a single point on those. This sort of step missed our check against measurements. Against 4 measured apparent activation energies, of silanes with silica's OH and of water with Al–CH₃, with zero-point terms added, r²SCAN+rVV10 was off by 0.27 eV on average (31% of their mean size), and too low in 2. On the same structures the error was 0.26 eV (30%) in HSE06-D3(BJ), 0.28 eV (33%) in rev-vdW-DF2, 0.48 eV (56%) in RPBE. Of 5 differences over 0.3 eV between those cases, r²SCAN+rVV10 had the right sign in 3, and was off by 0.45 eV (55%) on average. One reference was measured in supercritical CO₂, and one is our slope through two measured rates. No barrier of a metal precursor, or on a nitride, was checked. As a rough test of energies, one molecule's ligand exchanges in r²SCAN+rVV10 released this share of a whole cycle's measured heat, which includes the film's condensation: 72% for Al₂O₃. RPBE has no dispersion term, so can put a state that dispersion binds, as it does a large adsorbed molecule, far too high. The methods' agreement is therefore also counted without it. A value “on a cluster” is a hybrid's on the slab, corrected to the named method on a cluster that is cut from it, and so isn't independent of that hybrid's."], "members": [{"member": "none", "r²SCAN+rVV10": -0.05, "HSE06-D3(BJ)": 0.14, "rev-vdW-DF2": 0.04, "RPBE": 0.78, "ωB97M-V": 0.12}, {"member": "one H₂O from the gas, which passes the proton on", "note": "Its own record lists a doubt.", "r²SCAN+rVV10": -0.61, "HSE06-D3(BJ)": -0.35, "rev-vdW-DF2": -0.45, "RPBE": 0.67, "ωB97M-V": -0.31}], "agreement": {"margin": 0.03, "all methods but RPBE": {"on_each_member's_sign": {"agree": 1, "disagree": 1}, "on_each_pair's_order": {"agree": 1, "disagree": 0}}, "all methods": {"on_each_member's_sign": {"agree": 0, "disagree": 2}, "on_each_pair's_order": {"agree": 1, "disagree": 0}}, "HSE06-D3(BJ) against r²SCAN+rVV10": {"on_each_member's_sign": {"agree": 1, "disagree": 1}, "on_each_pair's_order": {"agree": 1, "disagree": 0}, "mean_difference": 0.225, "mean_absolute_difference_as_percent_of_the_mean_size": 68.2, "mean_absolute_difference_in_changes_between_members_as_percent_of_their_mean_size": 12.5}, "rev-vdW-DF2 against r²SCAN+rVV10": {"on_each_member's_sign": {"agree": 1, "disagree": 1}, "on_each_pair's_order": {"agree": 1, "disagree": 0}, "mean_difference": 0.125, "mean_absolute_difference_as_percent_of_the_mean_size": 37.9, "mean_absolute_difference_in_changes_between_members_as_percent_of_their_mean_size": 12.5}, "ωB97M-V against r²SCAN+rVV10": {"on_each_member's_sign": {"agree": 1, "disagree": 1}, "on_each_pair's_order": {"agree": 1, "disagree": 0}, "mean_difference": 0.235, "mean_absolute_difference_as_percent_of_the_mean_size": 71.2, "mean_absolute_difference_in_changes_between_members_as_percent_of_their_mean_size": 23.2}, "RPBE against r²SCAN+rVV10": {"on_each_member's_sign": {"agree": 0, "disagree": 2}, "on_each_pair's_order": {"agree": 1, "disagree": 0}, "mean_difference": 1.06, "mean_absolute_difference_as_percent_of_the_mean_size": 319.7, "mean_absolute_difference_in_changes_between_members_as_percent_of_their_mean_size": 80.4}}}, {"quantity": "the adsorption energy, in eV", "methods_and_checks": ["Plane-wave PAW DFT on slabs in the DFT code, with no zero-point terms. A learned potential proposed the structures, r²SCAN+rVV10 converged them, and any other method is a single point on those. This sort of step missed our check against measurements. Against 4 measured apparent activation energies, of silanes with silica's OH and of water with Al–CH₃, with zero-point terms added, r²SCAN+rVV10 was off by 0.27 eV on average (31% of their mean size), and too low in 2. On the same structures the error was 0.26 eV (30%) in HSE06-D3(BJ), 0.28 eV (33%) in rev-vdW-DF2, 0.48 eV (56%) in RPBE. Of 5 differences over 0.3 eV between those cases, r²SCAN+rVV10 had the right sign in 3, and was off by 0.45 eV (55%) on average. One reference was measured in supercritical CO₂, and one is our slope through two measured rates. No barrier of a metal precursor, or on a nitride, was checked. As a rough test of energies, one molecule's ligand exchanges in r²SCAN+rVV10 released this share of a whole cycle's measured heat, which includes the film's condensation: 72% for Al₂O₃. RPBE has no dispersion term, so can put a state that dispersion binds, as it does a large adsorbed molecule, far too high. The methods' agreement is therefore also counted without it. A value “on a cluster” is a hybrid's on the slab, corrected to the named method on a cluster that is cut from it, and so isn't independent of that hybrid's."], "members": [{"member": "none", "r²SCAN+rVV10": -0.69, "HSE06-D3(BJ)": -0.69, "rev-vdW-DF2": -0.66, "RPBE": -0.35, "ωB97M-V": -0.67}, {"member": "one H₂O from the gas, which passes the proton on", "note": "Its own record lists a doubt.", "r²SCAN+rVV10": -1.38, "HSE06-D3(BJ)": -1.32, "rev-vdW-DF2": -1.28, "RPBE": -0.7, "ωB97M-V": -1.26}], "agreement": {"margin": 0.03, "all methods but RPBE": {"on_each_member's_sign": {"agree": 2, "disagree": 0}, "on_each_pair's_order": {"agree": 1, "disagree": 0}}, "all methods": {"on_each_member's_sign": {"agree": 2, "disagree": 0}, "on_each_pair's_order": {"agree": 1, "disagree": 0}}, "HSE06-D3(BJ) against r²SCAN+rVV10": {"on_each_member's_sign": {"agree": 2, "disagree": 0}, "on_each_pair's_order": {"agree": 1, "disagree": 0}, "mean_difference": 0.03, "mean_absolute_difference_as_percent_of_the_mean_size": 2.9, "mean_absolute_difference_in_changes_between_members_as_percent_of_their_mean_size": 8.7}, "rev-vdW-DF2 against r²SCAN+rVV10": {"on_each_member's_sign": {"agree": 2, "disagree": 0}, "on_each_pair's_order": {"agree": 1, "disagree": 0}, "mean_difference": 0.065, "mean_absolute_difference_as_percent_of_the_mean_size": 6.3, "mean_absolute_difference_in_changes_between_members_as_percent_of_their_mean_size": 10.1}, "ωB97M-V against r²SCAN+rVV10": {"on_each_member's_sign": {"agree": 2, "disagree": 0}, "on_each_pair's_order": {"agree": 1, "disagree": 0}, "mean_difference": 0.07, "mean_absolute_difference_as_percent_of_the_mean_size": 6.8, "mean_absolute_difference_in_changes_between_members_as_percent_of_their_mean_size": 14.5}, "RPBE against r²SCAN+rVV10": {"on_each_member's_sign": {"agree": 2, "disagree": 0}, "on_each_pair's_order": {"agree": 1, "disagree": 0}, "mean_difference": 0.51, "mean_absolute_difference_as_percent_of_the_mean_size": 49.3, "mean_absolute_difference_in_changes_between_members_as_percent_of_their_mean_size": 49.3}}}, {"quantity": "the reaction energy, in eV", "methods_and_checks": ["Plane-wave PAW DFT on slabs in the DFT code, with no zero-point terms. A learned potential proposed the structures, r²SCAN+rVV10 converged them, and any other method is a single point on those. This sort of step missed our check against measurements. Against 4 measured apparent activation energies, of silanes with silica's OH and of water with Al–CH₃, with zero-point terms added, r²SCAN+rVV10 was off by 0.27 eV on average (31% of their mean size), and too low in 2. On the same structures the error was 0.26 eV (30%) in HSE06-D3(BJ), 0.28 eV (33%) in rev-vdW-DF2, 0.48 eV (56%) in RPBE. Of 5 differences over 0.3 eV between those cases, r²SCAN+rVV10 had the right sign in 3, and was off by 0.45 eV (55%) on average. One reference was measured in supercritical CO₂, and one is our slope through two measured rates. No barrier of a metal precursor, or on a nitride, was checked. As a rough test of energies, one molecule's ligand exchanges in r²SCAN+rVV10 released this share of a whole cycle's measured heat, which includes the film's condensation: 72% for Al₂O₃. RPBE has no dispersion term, so can put a state that dispersion binds, as it does a large adsorbed molecule, far too high. The methods' agreement is therefore also counted without it. A value “on a cluster” is a hybrid's on the slab, corrected to the named method on a cluster that is cut from it, and so isn't independent of that hybrid's."], "members": [{"member": "none", "r²SCAN+rVV10": 0.28, "HSE06-D3(BJ)": 0.28, "rev-vdW-DF2": 0.27, "RPBE": -0.02, "ωB97M-V": 0.25}, {"member": "one H₂O from the gas, which passes the proton on", "note": "Its own record lists a doubt. In RPBE another of its products lies lower.", "r²SCAN+rVV10": 0.29, "HSE06-D3(BJ)": 0.28, "rev-vdW-DF2": 0.31, "RPBE": 0.1, "ωB97M-V": 0.33}], "agreement": {"margin": 0.03, "all methods but RPBE": {"on_each_member's_sign": {"agree": 2, "disagree": 0}, "on_each_pair's_order": {"agree": 0, "disagree": 0, "too_close_to_tell": 1}}, "all methods": {"on_each_member's_sign": {"agree": 1, "disagree": 0, "too_close_to_tell": 1}, "on_each_pair's_order": {"agree": 0, "disagree": 0, "too_close_to_tell": 1}}, "HSE06-D3(BJ) against r²SCAN+rVV10": {"on_each_member's_sign": {"agree": 2, "disagree": 0}, "on_each_pair's_order": {"agree": 0, "disagree": 0, "too_close_to_tell": 1}, "mean_difference": -0.005, "mean_absolute_difference_as_percent_of_the_mean_size": 1.8, "mean_absolute_difference_in_changes_between_members_as_percent_of_their_mean_size": null}, "rev-vdW-DF2 against r²SCAN+rVV10": {"on_each_member's_sign": {"agree": 2, "disagree": 0}, "on_each_pair's_order": {"agree": 0, "disagree": 0, "too_close_to_tell": 1}, "mean_difference": 0.005, "mean_absolute_difference_as_percent_of_the_mean_size": 5.3, "mean_absolute_difference_in_changes_between_members_as_percent_of_their_mean_size": null}, "ωB97M-V against r²SCAN+rVV10": {"on_each_member's_sign": {"agree": 2, "disagree": 0}, "on_each_pair's_order": {"agree": 0, "disagree": 0, "too_close_to_tell": 1}, "mean_difference": 0.005, "mean_absolute_difference_as_percent_of_the_mean_size": 12.3, "mean_absolute_difference_in_changes_between_members_as_percent_of_their_mean_size": null}, "RPBE against r²SCAN+rVV10": {"on_each_member's_sign": {"agree": 1, "disagree": 0, "too_close_to_tell": 1}, "on_each_pair's_order": {"agree": 0, "disagree": 0, "too_close_to_tell": 1}, "mean_difference": -0.245, "mean_absolute_difference_as_percent_of_the_mean_size": 86.0, "mean_absolute_difference_in_changes_between_members_as_percent_of_their_mean_size": null}}}]}